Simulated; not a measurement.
{"formula": "C14H20N4S", "space_group": "P2_1", "property": "relaxed structure and formation energy", "method": {"name": "r²SCAN+rVV10", "program": "dft", "known_error": "On molecular and organic crystals with hydrogen in our tests, none with a Hubbard U, it put 14 formation energies 0.1 eV per atom below their measured enthalpies, and made volumes 5% too small, on average. Its competing phases and elements may have used any of our builds. Put on one zero, their energies agreed within 0.13 meV per atom in nine of ten, but about one magnetic run in fifty ended in another state."}, "notes": ["The hull is built from a list of measured and predicted phases of these elements, in the same method. Most of those were relaxed by a learned potential and then loosely by DFT, which in a few left the potential's cell as it was.", "The formation energy leaves out zero-point energy, which matters with so much hydrogen, and in our tests those of compounds rich in N–H bonds lay 0.06 to 0.19 eV per atom below their measured enthalpies.", "The cohesive energy is relative to free atoms, and not to free molecules.", "An organic compound can lie far above the hull and still keep, since its bonds change only over high barriers.", "The groups are judged by their atoms' distances, and leave out bonds to metals.", "A label such as C1 counts that element's sites, in the structure's order.", "The formation energy is relative to graphite, H₂ molecules, N₂ molecules and orthorhombic S₈.", "Our list of phases has no other structure of this formula, so none was compared.", "In a crystal of molecules, the gap in r²SCAN+rVV10 was typically 35 to 45% narrower than by G₀W₀ in our tests."], "structure": {"cell": {"a": 8.355, "b": 4.691, "c": 17.418, "beta": 92.07}, "sites": [["C", "2a", 0.0096, -0.0186, 0.3475], ["C", "2a", 0.0683, 0.0995, 0.425], ["C", "2a", 0.081, 0.2748, 0.236], ["C", "2a", 0.1465, 0.6509, 0.9752], ["C", "2a", 0.2387, 0, 0.4453], ["C", "2a", 0.24, 0.2254, 0.8105], ["C", "2a", 0.2583, 0.4359, 0.8718], ["C", "2a", 0.2795, 0.8271, 0.988], ["C", "2a", 0.2811, 0.9677, 0.3027], ["C", "2a", 0.3, 0.1159, 0.5225], ["C", "2a", 0.3472, 0.0803, 0.3798], ["C", "2a", 0.3647, 0.1757, 0.7536], ["C", "2a", 0.3969, 0.6006, 0.8804], ["C", "2a", 0.4066, 0.7995, 0.9395], ["H", "2a", 0.0135, 0.5363, 0.5305], ["H", "2a", 0.008, 0.7476, 0.349], ["H", "2a", 0.0198, 0.1285, 0.8476], ["H", "2a", 0.0457, 0.6651, 0.0127], ["H", "2a", 0.0665, 0.3331, 0.4219], ["H", "2a", 0.1102, 0.5558, 0.6681], ["H", "2a", 0.2239, 0.0489, 0.569], ["H", "2a", 0.2364, 0.7656, 0.4487], ["H", "2a", 0.2802, 0.7341, 0.3025], ["H", "2a", 0.2806, 0.978, 0.0352], ["H", "2a", 0.3018, 0.3493, 0.5219], ["H", "2a", 0.3284, 0.0047, 0.7146], ["H", "2a", 0.3519, 0.0386, 0.2552], ["H", "2a", 0.3573, 0.3135, 0.3767], ["H", "2a", 0.3832, 0.3703, 0.7204], ["H", "2a", 0.422, 0.0425, 0.5363], ["H", "2a", 0.4681, -0.0037, 0.391], ["H", "2a", 0.4797, 0.1208, 0.782], ["H", "2a", 0.4965, 0.5759, 0.8429], ["H", "2a", 0.5133, 0.9296, 0.9471], ["N", "2a", 0.068, 0.8829, 0.7559], ["N", "2a", 0.1062, 0.082, 0.8076], ["N", "2a", 0.1184, 0.0663, 0.288], ["N", "2a", 0.1354, 0.4604, 0.919], ["S", "2a", 0.21, 0.3847, 0.1683]], "relaxed_in": "r²SCAN+rVV10", "before_relaxation": {"source": "a measured one from the Crystallography Open Database", "space_group": "P2_1", "cell": {"a": 8.406, "b": 4.813, "c": 17.67, "beta": 92.27}, "sites": [["C", "2a", 0.0079, 0, 0.3465], ["C", "2a", 0.0686, 0.1099, 0.4235], ["C", "2a", 0.0788, 0.2854, 0.2361], ["C", "2a", 0.1466, 0.6422, 0.9753], ["C", "2a", 0.2389, 0.0086, 0.4426], ["C", "2a", 0.2391, 0.2287, 0.8115], ["C", "2a", 0.2581, 0.4357, 0.8727], ["C", "2a", 0.2783, 0.8179, 0.9877], ["C", "2a", 0.2781, 0.9797, 0.3013], ["C", "2a", 0.3021, 0.1213, 0.5193], ["C", "2a", 0.3461, 0.086, 0.3778], ["C", "2a", 0.3635, 0.1797, 0.7552], ["C", "2a", 0.3954, 0.5988, 0.881], ["C", "2a", 0.4042, 0.7942, 0.9396], ["H", "2a", 0.0014, 0.5472, 0.5376], ["H", "2a", 0.0007, 0.799, 0.3482], ["H", "2a", 0.029, 0.1377, 0.8404], ["H", "2a", 0.0625, 0.6571, 0.0077], ["H", "2a", 0.0669, 0.3114, 0.423], ["H", "2a", 0.0977, 0.5733, 0.6654], ["H", "2a", 0.2327, 0.0644, 0.5582], ["H", "2a", 0.2361, 0.8055, 0.446], ["H", "2a", 0.2775, 0.7782, 0.3012], ["H", "2a", 0.2811, 0.9466, 0.0269], ["H", "2a", 0.3062, 0.3205, 0.5174], ["H", "2a", 0.3333, 0.0242, 0.7238], ["H", "2a", 0.3448, 0.0422, 0.2611], ["H", "2a", 0.3572, 0.2865, 0.3758], ["H", "2a", 0.3739, 0.3422, 0.7243], ["H", "2a", 0.4071, 0.0494, 0.5302], ["H", "2a", 0.4511, 0.0071, 0.3876], ["H", "2a", 0.4634, 0.1411, 0.7813], ["H", "2a", 0.4786, 0.5779, 0.8483], ["H", "2a", 0.4935, 0.907, 0.9463], ["N", "2a", 0.0697, 0.8923, 0.756], ["N", "2a", 0.1061, 0.0886, 0.8083], ["N", "2a", 0.1161, 0.0832, 0.2877], ["N", "2a", 0.1355, 0.4551, 0.9197], ["S", "2a", 0.2079, 0.3911, 0.169]]}}, "values": {"formation_energy_eV_per_atom": -0.062, "energy_above_hull_meV_per_atom": 169, "cohesive_energy_eV_per_atom": 4.6, "band_gap_eV": 2.18, "gap_is_direct": true, "least_direct_gap_eV": 2.18, "density_g_per_cm3": 1.35, "volume_Å3_per_atom": 8.75, "magnetic_order": "none", "covalent_groups_of_non_metals_per_formula_unit": {"C14H20N4S": 1}, "dimensions_of_bonding": 0, "is_polar": true, "nearest_neighbours_Å": {"H–N": 1.04, "C–H": 1.08, "C–N": 1.3, "N–N": 1.33, "C–S": 1.71}, "neighbours": {"C1 and C9": "2 H at 1.09 to 1.10 Å (108° apart), 1 N at 1.45 to 1.46 Å and 1 C at 1.52 to 1.53 Å (N–C–C 110 to 111°)", "C2 and C11": "2 H at 1.09 to 1.10 Å (107° apart) and 2 C at 1.52 to 1.53 Å (C–C–C 111°)", "C3": "2 N at 1.36 Å (113° apart) and 1 S at 1.71 Å", "C4": "1 H at 1.09 Å, 1 N at 1.33 Å and 1 C at 1.40 Å (N–C–C 123°)", "C5": "1 H at 1.10 Å and 3 C (1 at 1.52 and 2 at 1.53 Å)", "C6 and C7": "1 N at 1.30 to 1.34 Å and 2 C at 1.40 to 1.48 Å", "C8, C13 and C14": "1 H at 1.08 Å and 2 C at 1.39 to 1.40 Å (C–C–C 118 to 119°)", "C10 and C12": "3 H at 1.09 to 1.10 Å and 1 C at 1.48 to 1.52 Å", "H1, H2, H4, H5, H6, H7, H8, H9, H10, H11, H12, H13, H14, H15, H16, H17, H18, H19 and H20": "1 C at 1.08 to 1.10 Å", "H3": "1 N at 1.04 Å, facing 1 S at 2.24 Å (N–H···S 115°)", "N1": "1 N at 1.33 Å and 1 C at 1.36 Å (N–N–C 113°)", "N2": "1 H at 1.04 Å, 1 C at 1.30 Å and 1 N at 1.33 Å (C–N–N 125°)", "N3": "3 C (1 at 1.36, 1 at 1.45 and 1 at 1.46 Å)", "N4": "2 C at 1.33 and 1.34 Å (118° apart)", "S": "1 C at 1.71 Å"}, "lowest_mixture_of_other_formulas": [{"formula": "C", "share_of_atoms": 0.321}, {"formula": "(NH4)2S", "space_group": "Fm-3m", "share_of_atoms": 0.282, "formation_energy_eV_per_atom": -0.377, "structure_is_from": "OQMD"}, {"formula": "NH3", "space_group": "P2_13", "share_of_atoms": 0.205, "formation_energy_eV_per_atom": -0.365, "structure_is_from": "the Materials Project"}, {"formula": "CH4", "space_group": "I-43m", "share_of_atoms": 0.192, "formation_energy_eV_per_atom": -0.258, "structure_is_from": "the Materials Project"}], "energy_above_that_mixture_meV_per_atom": 169}, "measured": ["Measured at 100 K: a = 8.406 Å, b = 4.813 Å, c = 17.670 Å and β = 92.27° (Molter et al., Dalton transactions, 2011; COD 7016837). The relaxed volume is 4.5% smaller. In the measured cell, the relaxed fractional coordinates put every atom but H within 0.08 Å of its measured place, and every H within 0.24 Å. A measured place of H is often rough, above all where it was found with X-rays, which hardly see H and put it too near the atom that it is bonded to."], "notes_on_the_results": {"notes": ["DFT reaches this structure both by itself and after a learned potential has taken the relaxation's first steps. No distortion of lower symmetry was looked for, except any that an order of spins or orbitals brings, so the crystal may be unstable against one.", "The strongest bonds, judged by their lengths, form separate C₁₄H₂₀N₄S groups, and the shortest contact between those is H–H at 2.17 Å. Between atoms other than H it is C–C at 3.28 Å.", "No moments survive from a start with parallel spins.", "The band gap is direct, at a point near k = (0.33, 0, 0). The valence bands are as high at a point near k = (0.2, 0, −0.2), to within 0.01 eV. The conduction bands are as low at the zone-boundary point k = (0.5, 0, 0), to within 0.01 eV. Here k is in the reciprocal axes of the conventional cell."]}, "run_times": {"relaxation_and_ground_state": ["The learned potential PET-MAD, first guess at the structure, which DFT may not use (78 atoms): 42 s on 4 vCPUs (Intel Xeon).", "r²SCAN+rVV10 single point, 2 runs (78 atoms, 12 k-points, spin-polarised): 20 to 22 s each on 16 vCPUs (AMD EPYC).", "r²SCAN+rVV10 relaxation, 4 runs (78 atoms): from 14 s (18 k-points, 2 steps) to 39 s (12 k-points, 15 steps) on 16 vCPUs (AMD EPYC), summing to 1.7 min.", "r²SCAN+rVV10 single point with band energies, 2 runs (78 atoms, 18 k-points): 31 s (bands at 38 k-points) and 45 s (bands at 54 k-points) on 16 vCPUs (AMD EPYC).", "Together these used 61 vCPU-minutes."]}}